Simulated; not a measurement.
{"formula": "Cs3PaPu2Se6", "space_group": "C2/m", "property": "relaxed structure and formation energy", "method": {"name": "r²SCAN+rVV10", "program": "dft", "known_error": "On compounds of Pa to Cm in our tests, with or without rVV10, it missed over 50 measured formation enthalpies by 0.07 to 0.08 eV per atom and 147 volumes by 2.2% on average."}, "notes": ["A learned potential took the relaxation's first steps, and DFT finished it. No distortion of lower symmetry was looked for, except any that an order of spins or orbitals brings, so the crystal may be unstable against one.", "The values with spin–orbit coupling rest on a further run, with no atom moved and the spins started along c. All the others leave it out. With Pa to Cm we haven't tested the coupling's effect on the formation energy against measurement, and it can differ much between functionals and between programs.", "The hull is built from a list of measured and predicted phases of these elements, in the same method. Most of those were relaxed by a learned potential and then loosely by DFT, which in a few left the potential's cell as it was.", "In our tests the cohesive energies of Th to Cm missed by up to 1 eV per atom.", "The density takes Pu's mass number as 244.", "The states at the Fermi level are averaged over about 0.1 eV.", "A label such as Cs1 counts that element's sites, in the structure's order.", "The formation energy is relative to bcc Cs, tetragonal Pa, distorted δ-Pu (not its usual form, antiferromagnetic in r²SCAN+rVV10, unlike the real metal) and trigonal Se.", "Our list of phases has no other structure of this formula, so none was compared.", "Few compounds of Pa have been made, so a missing competing phase is likelier than usual.", "A partly filled 5f shell has several states in r²SCAN, and a calculation can end in one that is up to 0.1 eV per atom above the lowest, with another gap and another ranking of the magnetic orders.", "The moments on protactinium and plutonium are the spins alone, without the orbital moment, which opposes the spin and is usually as large or larger. The real moments on protactinium and plutonium, and their order, may be quite different, or they may vanish. With five 5f electrons plutonium's real moment is about 1 μB at most, and with six it is zero, so a larger spin here doesn't mean a larger real moment.", "Protactinium and plutonium have no stable isotopes, so this crystal is radioactive.", "r²SCAN+rVV10 can give a metal moments that are too large, or that the real one lacks, and can choose the wrong order."], "caution": "Some of these results are doubtful; see the notes after them.", "values": {"formation_energy_eV_per_atom": -1.763, "energy_above_hull_meV_per_atom": 0, "cohesive_energy_eV_per_atom": 4.5, "band_gap_eV": 0.0, "states_at_fermi_level_per_eV_per_atom": 0.83, "unenhanced_sommerfeld_coefficient_mJ_per_K2_per_mol_of_atoms": 1.94, "density_g_per_cm3": 6.52, "volume_Å3_per_atom": 33.77, "magnetic_order": "ferromagnetic", "kind_of_order_is_decided_in_this_method": false, "net_moment_μB_per_formula_unit": 12.0, "formation_energy_with_spin_orbit_eV_per_atom": -1.737, "band_gap_with_spin_orbit_eV": 0.0, "states_at_fermi_level_with_spin_orbit_per_eV_per_atom": 0.92, "dimensions_of_bonding": 3, "is_polar": false, "nearest_neighbours_Å": {"Pa–Se": 2.9, "Pu–Se": 2.98, "Cs–Se": 3.57}, "neighbours": {"Cs1": "6 Se (4 at 3.57 and 2 at 3.63 Å)", "Cs2": "6 Se (2 at 3.57, 2 at 3.59 and 2 at 3.62 Å)", "Pa": "6 Se at 2.90 Å [PaSe₆ octahedron, angles 86 to 94°]", "Pu": "6 Se (4 at 2.98 and 2 at 2.99 Å) [PuSe₆ octahedron, angles 83 to 95°]", "Se1": "1 Pa at 2.90 Å, 2 Pu at 2.98 Å and 3 Cs (2 at 3.59 and 1 at 3.63 Å)", "Se2": "1 Pa at 2.90 Å, 2 Pu at 2.98 and 2.99 Å and 3 Cs (2 at 3.57 and 1 at 3.62 Å)"}, "lowest_mixture_of_other_formulas": [{"formula": "Cs2PaSe3", "space_group": "C2/m", "share_of_atoms": 0.5, "formation_energy_eV_per_atom": -1.623, "structure_is_by_analogy": true}, {"formula": "CsPuSe2", "space_group": "P6_3/mmc", "share_of_atoms": 0.333, "formation_energy_eV_per_atom": -1.832, "structure_is_from": "Alexandria"}, {"formula": "PuSe", "space_group": "R-3m", "share_of_atoms": 0.167, "formation_energy_eV_per_atom": -1.914, "structure_is_from": "the Materials Project"}], "energy_above_that_mixture_meV_per_atom": -22}, "structure": {"cell": {"a": 7.486, "b": 13.034, "c": 8.678, "beta": 106.83}, "sites": [["Cs", "2a", 0, 0, 0], ["Cs", "4g", 0, 0.3303, 0], ["Pa", "2d", 0, 0.5, 0.5], ["Pu", "4h", 0, 0.1663, 0.5], ["Se", "4i", 0.2385, 0, 0.6901], ["Se", "8j", 0.2247, 0.338, 0.6893]], "relaxed_in": "r²SCAN+rVV10", "before_relaxation": {"source": "a calculated one from the Alexandria database", "space_group": "C2/m", "cell": {"a": 7.498, "b": 12.986, "c": 8.749, "beta": 106.58}, "sites": [["Cs", "2a", 0, 0, 0], ["Cs", "4g", 0, 0.3307, 0], ["Pa", "2d", 0, 0.5, 0.5], ["Pu", "4h", 0, 0.1664, 0.5], ["Se", "4i", 0.2393, 0, 0.687], ["Se", "8j", 0.2236, 0.3384, 0.6859]]}}, "notes_on_the_results": {"notes": ["Through its 6 Se, Pa shares edges with 6 Pu. Through its 6 Se, Pu shares edges with 3 Pa and 3 Pu. That count leaves out Cs.", "The magnetic order is undecided, since the states that were compared may fill their orbitals differently.", "Its Fermi level lies less than 0.1 eV above a gap of about 0.3 eV, with 1 electron between them for every 12 atoms. r²SCAN puts the filled 5f levels of protactinium and plutonium too high and the empty ones too low, which can close a gap, and then makes its magnetic order unreliable."]}, "run_times": {"relaxation_and_ground_state": ["The learned potential PET-OMat, first guess at the structure, which DFT may not use (12 atoms): 8 s on 4 vCPUs (AMD EPYC).", "r²SCAN+rVV10 single point (12 atoms, 3×3×3 k-mesh, spin-polarised): 11 min on 4 vCPUs (AMD EPYC).", "r²SCAN+rVV10 single point, 20 runs (spin-polarised): from 93 s to 29 min (both of those: 24 atoms, 48 k-points, light settings) on 16 vCPUs, summing to 1.8 h.", "r²SCAN+rVV10 single point, 2 runs (24 atoms, 120 k-points, spin-polarised): 24 to 38 min each on 32 vCPUs (Intel Xeon).", "r²SCAN+rVV10 relaxation, with its SCF unconverged (12 atoms, 100 k-points, spin-polarised): 2.3 min on 16 vCPUs (AMD EPYC).", "r²SCAN+rVV10 relaxation, 2 runs (spin-polarised): 13 min (12 atoms, 100 k-points, 5 steps) and 20 min (24 atoms, 54 k-points, 4 steps) on 32 vCPUs (Intel Xeon).", "r²SCAN+rVV10 relaxation, 2 runs (24 atoms, spin-polarised): 10 min (120 k-points, 2 steps) and 12 min (54 k-points, 4 steps) on 16 vCPUs (AMD EPYC).", "r²SCAN+rVV10 single point with band energies, 3 runs (12 atoms, 245 k-points, spin-polarised): from 11 min (bands at 33 k-points) to 13 min (bands at 46 k-points) on 16 vCPUs (AMD EPYC), summing to 37 min.", "r²SCAN+rVV10 single point with density of states (12 atoms, 48 k-points, 384-point k-mesh for the density of states, spin-polarised): 2.7 min on 16 vCPUs (AMD EPYC).", "r²SCAN+rVV10+SOC single point with density of states (12 atoms, 48 k-points, 384-point k-mesh for the density of states): 9.7 min on 16 vCPUs (AMD EPYC).", "Together these used 100 vCPU-hours."]}}